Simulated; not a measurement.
{"formula": "BaTeF6", "space_group": "Fdd2", "property": "Bader charges", "method": {"name": "r²SCAN, with Bader's analysis of the density", "program": "our DFT code", "known_error": "In our tests on over 100 crystals, our DFT code's and VASP's mean charges of an element differed by 0.01 e in the median, and by about 0.3 e at most, in perchlorates, where our DFT code's match a calculation with all the electrons."}, "notes": ["Sites are numbered by element in the order of the structure's list, and are given only where an element's atoms differ by 0.05 e or more.", "A Bader charge is not an oxidation state: in a salt it's usually smaller, and in an alloy it also counts how the atoms share the space.", "Our own script averages the atoms' charges, and gives any maximum of the density on a bond between two like atoms of a non-metal or metalloid to those atoms.", "The values leave out spin–orbit coupling.", "The remaining notes are on the crystal's structure and ground state.", "The gap of a halide in r²SCAN is typically 25 to 35% too narrow, by our tests.", "With spin–orbit coupling a gap in r²SCAN is usually too narrow, so it needn't be nearer the real one than the gap without."], "caution": "The crystal's structure or ground state is in some doubt; see the notes after the results.", "structure": {"cell": {"a": 15.105, "b": 15.254, "c": 8.956}, "sites": [["Ba", "16b", 0.0766, 0.116, 0], ["Te", "16b", 0.1061, 0.1433, 0.5613], ["F", "16b", 0.0053, 0.1584, 0.7067], ["F", "16b", 0.0186, 0.3932, 0.7512], ["F", "16b", 0.0848, 0.2657, 0.4949], ["F", "16b", 0.0831, 0.4482, 0.4594], ["F", "16b", 0.0901, 0.4572, 0.9697], ["F", "16b", 0.1096, 0.2992, 0.9553]], "relaxed_in": "r²SCAN", "starting_structure": "a measured one from the Crystallography Open Database"}, "values": {"mean_charges_e": {"Ba": 1.76, "Te": 2.79, "F": -0.76}, "charges_of_unlike_sites_e": {"F1": -0.76, "F2": -0.74, "F3": -0.74, "F4": -0.84, "F5": -0.72, "F6": -0.75}, "mean_basin_volumes_Å3": {"Ba": 23.6, "Te": 15.5, "F": 14.9}}, "ground_state": {"method": "r²SCAN", "program": "our DFT code", "energy_above_hull_meV_per_atom": 0, "magnetic_order": "none"}, "notes_on_the_results": {"notes": ["The remaining notes are on the crystal's structure and ground state.", "The ground state's band edges weren't searched for again with spin–orbit coupling, so its gap with that may be too wide."]}, "run_times": {"this_property": ["Our DFT code, r²SCAN single point with Bader charges (32 atoms, 105 k-points): 34 s on 16 vCPUs (AMD EPYC)."]}}